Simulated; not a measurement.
{"formula": "LuNiSi2", "space_group": "Cmcm", "property": "optical response and colour of a metal", "method": {"name": "r²SCAN", "program": "dft", "known_error": "In our tests on 21 metals, its reflectance near 633 nm missed the measured one by 4 percentage points in the median, but by 19 to 28 in copper, TiN and AuAl₂, and in an earlier test by 38 in VN."}, "notes": ["The spectrum is that of independent particles, without local fields or spin–orbit coupling. The free electrons' damping isn't calculated, but taken as 0.1 eV. The transitions between bands are smeared by 0.1 eV, and their lifetimes, which would smooth peaks and dips, are left out.", "A reflectance is a flat surface's at normal incidence, and the colour is that of its mirror reflection in daylight. They and ε are means over polarisations. The film is free-standing and has that mean ε, and the sunlight is AM1.5G. The sphere is far smaller than the wavelength, and a value for a range is a mean over photon energy. The dip is the lowest clear local minimum from 390 to 750 nm, and its place is only rough.", "The lowest plasmon is taken as the first energy at which ε₁ rises through zero with an ε₂ under 2, or under 5 if that zero is sharp. The strongest peak of energy loss can lie far higher. Over 8 eV ε₁ often grazes zero, so the plasmon can be many eV wide, and another zero could have counted. Its energy hasn't been tested against measurement."], "caution": "The crystal's structure or ground state is in some doubt; see the notes after the results.", "structure": {"cell": {"a": 3.861, "b": 16.457, "c": 3.881}, "sites": [["Lu", "4c", 0, 0.105, 0.25], ["Ni", "4c", 0, 0.3251, 0.25], ["Si", "4c", 0, 0.4601, 0.25], ["Si", "4c", 0, 0.7494, 0.25]], "relaxed_in": "r²SCAN", "starting_structure": "a calculated one from the Materials Project"}, "values": {"unscreened_plasma_energy_of_free_electrons_eV": 4.94, "least_unscreened_plasma_energy_over_polarisations_eV": 4.02, "polarisation_of_plasmon_and_onset": "along c", "lowest_plasmon_eV": 17.93, "interband_onset_eV": null, "reflectance_percent": {"450 nm": 46, "550 nm": 50, "633 nm": 45, "650 nm": 45}, "permittivity_at_633_nm": {"ε1": 6.3, "ε2": 15}, "dip_in_reflectance": {"wavelength_nm": 660, "reflectance_percent": 45}, "interband_ε2": {"0.5 eV": 45, "0.75 eV": 28, "1 eV": 18, "1.25 eV": 16, "1.5 eV": 16, "2 eV": 16, "3 eV": 15, "5 eV": 9.5}, "colour_CIELAB": {"L*": 75, "a*": -3, "b*": 2, "C*": 4}, "sunlight_absorbed_by_an_opaque_piece_percent": 45, "daylight_through_a_10_nm_film_percent": 26, "width_of_hyperbolic_range_eV": 0.0, "absorption_of_a_small_sphere_in_water_um2_per_um3": {"400 to 700 nm": 14, "700 to 1350 nm": 7.9}, "mean_interband_ε2_from_800_to_2500_nm": 23}, "ground_state": {"method": "r²SCAN", "program": "dft", "energy_above_hull_meV_per_atom": 0, "magnetic_order": "none"}, "notes_on_the_results": {"notes": ["The free electrons' plasma energy is 4.94 eV (5.3 along a, 4.0 along b and 5.4 along c). The plasmon is given for light polarised along c, where the crystal conducts best. That polarisation's ε₁ first rises through zero at 1.89 eV, but with an ε₂ of 15 that is too damped to count as a plasmon. The lowest zero that is sharp, or has little loss, is the plasmon at 17.93 eV.", "Up to 8 eV, the mean ε₂ of the transitions between bands has a local peak of 18 at 2.2 eV. For light polarised along c, the ε₂ of the transitions between bands is already over 1 at 0.3 eV, the lowest energy that is looked at, so no onset is given. A clear window, in which it stays under 1 just above the plasmon, is looked for only where the plasmon lies under 5 eV.", "At 633 nm, depending on the polarisation, it reflects 44% along a, 44% along b and 47% along c, a contrast of 3 points.", "The absorption of a small sphere of it in water has no strong, clear peak between 0.5 and 5 eV, but rises to 49 μm² per μm³ by 5 eV. The sphere's plasmon needs ε₁ near −3.5 and a small ε₂.", "From 4.02 eV to 5.67 eV, ε₁ is negative for one polarisation and positive for another, and that is the widest of several such stretches. But to count as hyperbolic it has to be larger in size than ε₂ in both, and no such range is 0.05 eV wide. Within that stretch it comes nearest at 5.12 eV, where ε is 1.8 + 9.1i along a, −2.2 + 9.0i along b and 0.61 + 10i along c.", "The remaining notes are on the crystal's structure and ground state.", "Learned potentials relaxed some other structures of this formula and put them higher, and DFT didn't calculate them, so one may still be lower."]}, "run_times": {"this_property": ["r²SCAN single point with independent-particle optics (8 atoms, 560 k-points, 58 empty bands): 19 min on 4 vCPUs (AMD EPYC)."]}}